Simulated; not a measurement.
{"formula": "TiVO4", "space_group": "Pm", "property": "effective masses", "method": {"name": "r²SCAN+U without spin–orbit coupling or phonons, as the bare bands' conductivity masses, averaged over each edge's carriers at 300 K", "program": "The DFT code and BoltzTraP2 26.3.1"}, "notes": ["A carrier's mass is the harmonic mean over directions.", "The distance to the next band is the least at one k-point, among the states within 0.1 eV of the edge.", "A density-of-states mass is that of one band with both spins which would hold as many carriers.", "The moments are held in their order, which a real crystal may have lost at 300 K. Another order, even of nearly the same energy, can halve or double a heavy mass.", "Values are capped at 50 mₑ. A heavier mass is only rough, and the interpolation's noise can make it far too light.", "These masses can depend strongly on the U, and with the same U two codes differed by a quarter in one of our tests. Real carriers in such a crystal may hop as small polarons, which are left out.", "Coordinates of k are in the reciprocal axes of the conventional cell.", "The remaining notes are on the crystal's structure and ground state.", "r²SCAN+U can choose the wrong magnetic order, or give one to a crystal that really has none.", "A U can give moments to a compound with one d electron that really has none, as it does the metal SrVO₃, and VO₂, whose ions really pair."], "caution": "Some of these results are doubtful; see the notes after them.", "values": {"electron_mass_mₑ": 1.8, "electron_masses_by_direction_mₑ": {"along b": 0.99, "along a": 1.7, "along c": "over 50"}, "electron_density_of_states_mass_mₑ": 3.4, "effective_density_of_conduction_states_at_300_K_per_cm3": 1.6e+20, "conduction_bottom_at": "near k = (0, 0.2, 0)", "distance_to_the_next_conduction_band_of_its_spin_eV": 0.0, "distance_to_the_conduction_bottom_of_the_other_spin_eV": 0.41, "hole_mass_mₑ": 4.3, "hole_masses_by_direction_mₑ": {"along b": 1.8, "at 5° from c": 8.2, "at 5° from the normal to the bc plane": 40}, "hole_density_of_states_mass_mₑ": 4.8, "effective_density_of_valence_states_at_300_K_per_cm3": 2.6e+20, "valence_top_at": "zone-boundary point k = (0.5, 0.5, 0)", "distance_to_the_next_valence_band_of_its_spin_eV": 0.0, "distance_to_the_valence_top_of_the_other_spin_eV": 1.54}, "structure": {"cell": {"a": 3.694, "b": 3.829, "c": 19.156, "beta": 90.35}, "sites": [["Ti", "1a", 0, 0, 0], ["Ti", "1a", 0.0137, 0, 0.5], ["Ti", "1b", 0.484, 0.5, 0.25], ["Ti", "1b", 0.5078, 0.5, 0.75], ["V", "1a", 0.4507, 0, 0.8685], ["V", "1a", 0.5468, 0, 0.3685], ["V", "1b", 0.9428, 0.5, 0.1185], ["V", "1b", 0.9585, 0.5, 0.6185], ["O", "1a", 0.0041, 0, 0.3884], ["O", "1a", 0.0071, 0, 0.5994], ["O", "1a", 0.4975, 0, 0.7694], ["O", "1a", 0.4945, 0, 0.9737], ["O", "1a", 0.4953, 0, 0.2694], ["O", "1a", 0.5085, 0, 0.4737], ["O", "1a", 0.9944, 0, 0.8885], ["O", "1a", 0.9909, 0, 0.0994], ["O", "1b", 0.4866, 0.5, 0.1385], ["O", "1b", 0.4968, 0.5, 0.3494], ["O", "1b", 0.5022, 0.5, 0.6385], ["O", "1b", 0.4987, 0.5, 0.8494], ["O", "1b", 0.9896, 0.5, 0.0194], ["O", "1b", 0.9876, 0.5, 0.2237], ["O", "1b", 1.0034, 0.5, 0.5194], ["O", "1b", 1.0023, 0.5, 0.7237]], "relaxed_in": "r²SCAN+U (U = 1.4 eV on Ti and 1 eV on V)", "starting_structure": "a calculated one from the Alexandria database"}, "ground_state": {"method": "r²SCAN+U", "program": "dft", "energy_above_hull_meV_per_atom": 28, "magnetic_order": "ferromagnetic", "kind_of_order_is_decided_in_this_method": false}, "notes_on_the_results": {"notes": ["Electrons, whose edge lies at a point near k = (0, 0.2, 0): 0.99 mₑ along b, 1.67 along a and 110 along c, with a harmonic mean of 1.85. Their density-of-states mass, that of one band with both spins which would hold as many carriers as all their valleys do, is 3.38 mₑ. At the edge's own wavevector, the next band of its spin lies 0.02 eV higher. Among the states within 0.1 eV of the edge, that vertical distance falls to zero. The other spin's edge lies about 0.41 eV higher.", "Two bands of one spin meet at the valence top.", "The gap of these bands, 0.95 eV, is well under HSE06's, 2.49, but HSE06 can overstate the gaps of such compounds, so either may be the nearer.", "The remaining notes are on the crystal's structure and ground state.", "Another structure of this formula, one from Alexandria in space group C2/m, lies 23 meV per atom below the crystal.", "The magnetic order is undecided, since the lowest states are too close to rank with confidence."], "on_the_method": {"known_error": "We have no test on magnets or on bands as narrow as its holes', whose masses depend strongly on the functional and the U, and whose real carriers often hop as small polarons."}}, "run_times": {"this_property": ["r²SCAN+U single point with band energies, 5 runs (24 atoms, 200 k-points, spin-polarised): from 65 s (bands at 67 k-points) to 2.1 min (bands at 287 k-points) on 16 vCPUs (AMD EPYC), summing to 8.8 min.", "BoltzTraP2, band interpolation and Boltzmann transport (24 atoms, 13 bands, 502 irreducible k-points): 8 s on 4 vCPUs (AMD EPYC).", "Together these used 2.3 vCPU-hours."]}}